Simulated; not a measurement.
{"formula": "Fe3Pd2Pt", "space_group": "Cmmm", "property": "optical response and colour of a metal", "method": {"name": "r²SCAN", "program": "dft", "known_error": "In our tests on 21 metals, its reflectance near 633 nm missed the measured one by 4 percentage points in the median, but by 19 to 28 in copper, TiN and AuAl₂, and in an earlier test by 38 in VN."}, "notes": ["The spectrum is that of independent particles, without local fields or spin–orbit coupling. The free electrons' damping isn't calculated, but taken as 0.1 eV. The transitions between bands are smeared by 0.1 eV, and their lifetimes, which would smooth peaks and dips, are left out.", "A reflectance is a flat surface's at normal incidence, and the colour is that of its mirror reflection in daylight. They and ε are means over polarisations. The film is free-standing and has that mean ε, and the sunlight is AM1.5G. The sphere is far smaller than the wavelength, and a value for a range is a mean over photon energy.", "These are the figures of the magnetic order that is given, and can change much with that order. The plasma energy and colour can be far off if the moments are false.", "The lowest plasmon is taken as the first energy at which ε₁ rises through zero with an ε₂ under 2, or under 5 if that zero is sharp.", "The remaining notes are on the crystal's structure and ground state.", "r²SCAN puts the magnetic metals Cr, Fe and Co too low in energy beside many of their compounds, so one that has been made can seem unstable, most of all where that element is among its competing phases.", "r²SCAN can give a metal moments that are too large, or that the real one lacks, and can choose the wrong order."], "values": {"unscreened_plasma_energy_of_free_electrons_eV": 6.4, "least_unscreened_plasma_energy_over_polarisations_eV": 6.23, "polarisation_of_plasmon_and_onset": "none, as they are those of the mean ε", "lowest_plasmon_eV": null, "interband_onset_eV": null, "reflectance_percent": {"450 nm": 57, "550 nm": 61, "633 nm": 63, "650 nm": 63}, "permittivity_at_633_nm": {"ε1": -7.4, "ε2": 26}, "interband_ε2": {"0.5 eV": 25, "0.75 eV": 12, "1 eV": 14, "1.25 eV": 20, "1.5 eV": 29, "2 eV": 24, "3 eV": 14, "5 eV": 6.4}, "plasmonic_quality_−ε1/ε2_at_633_nm": 0.28, "colour_CIELAB": {"L*": 82, "a*": 0, "b*": 3, "C*": 3}, "sunlight_absorbed_by_an_opaque_piece_percent": 36, "daylight_through_a_10_nm_film_percent": 19, "width_of_hyperbolic_range_eV": 0.0, "absorption_of_a_small_sphere_in_water_um2_per_um3": {"400 to 700 nm": 14, "700 to 1350 nm": 5.3}, "mean_interband_ε2_from_800_to_2500_nm": 18}, "structure": {"cell": {"a": 3.846, "b": 11.532, "c": 3.723}, "sites": [["Fe", "2a", 0, 0, 0], ["Fe", "4i", 0, 0.3342, 0], ["Pd", "4j", 0, 0.1678, 0.5], ["Pt", "2c", 0.5, 0, 0.5]], "relaxed_in": "r²SCAN", "starting_structure": "a calculated one from the Alexandria database"}, "ground_state": {"method": "r²SCAN", "program": "dft", "energy_above_hull_meV_per_atom": 9, "magnetic_order": "ferromagnetic"}, "notes_on_the_results": {"notes": ["The free electrons' plasma energy is 6.40 eV (6.2 along a, 6.3 along b and 6.7 along c). The mean ε₁ first rises through zero at 1.29 eV, but with an ε₂ of 24 that is too damped to count as a plasmon. The mean ε has no plasmon up to 24 eV.", "Up to 8 eV, the mean ε₂ of the transitions between bands has a local peak of 30 at 1.7 eV. It is already over 1 at 0.3 eV, the lowest energy that is looked at, so no onset is given.", "At 633 nm, depending on the polarisation, it reflects 66% along a, 66% along b and 58% along c, a contrast of 8 points.", "The absorption of a small sphere of it in water has no strong, clear peak between 0.5 and 5 eV, but rises to 82 μm² per μm³ by 5 eV. The sphere's plasmon needs ε₁ near −3.5 and a small ε₂.", "From 3.01 eV to 3.43 eV, ε₁ is negative for one polarisation and positive for another, and that is the widest of several such stretches. But to count as hyperbolic it has to be larger in size than ε₂ in both, and no such range is 0.05 eV wide. Within that stretch it comes nearest at 3.20 eV, where ε is −5.6 + 13i along a, −5.7 + 13i along b and 0.99 + 14i along c."]}, "run_times": {"this_property": ["r²SCAN single point with independent-particle optics (6 atoms, 972 k-points, 115 bands, k·p interpolation between the k-points, spin-polarised): 4.0 min on 4 vCPUs (AMD EPYC)."]}}